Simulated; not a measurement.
{"formula": "Hf2ZrPd4As4", "space_group": "Pm", "property": "electric field gradients and quadrupole couplings", "method": {"name": "r²SCAN", "program": "dft", "known_error": "In our tests on 74 crystals, 83 quadrupole couplings of various elements lay typically 10% from the measured ones, and within 25% four times in five, though small ones can be far off."}, "notes": ["The gradients are for atoms at rest. Vzz is the tensor's principal value of largest size. A coupling is the size of eQVzz/h, for the isotope's tabulated quadrupole moment Q (Stone, IAEA, INDC(NDS)-0833, 2021). A site's number counts its element's sites in the structure's order.", "Spin–orbit coupling is left out, which can move the gradients at and beside Hf. In our tests it moved some heavy elements' by next to nothing, and Bi's in Bi₂Se₃ by over half."], "caution": "Some of these results are doubtful; see the notes after them.", "values": {"sites": {"Hf1": {"Vzz_1e21_V_per_m2": -7.44, "asymmetry": 0.21, "isotope": "177Hf", "quadrupole_coupling_size_MHz": 606, "highest_NQR_line_MHz": 129}, "Hf2": {"Vzz_1e21_V_per_m2": 11.3, "asymmetry": 0.72, "isotope": "177Hf", "quadrupole_coupling_size_MHz": 922, "highest_NQR_line_MHz": 187}, "Zr": {"Vzz_1e21_V_per_m2": -2.9, "asymmetry": 0.07, "isotope": "91Zr", "quadrupole_coupling_size_MHz": 12.3, "highest_NQR_line_MHz": 3.7}, "Pd1": {"Vzz_1e21_V_per_m2": null}, "Pd2": {"Vzz_1e21_V_per_m2": null}, "Pd3": {"Vzz_1e21_V_per_m2": null}, "Pd4": {"Vzz_1e21_V_per_m2": null}, "As1": {"Vzz_1e21_V_per_m2": -14.6, "asymmetry": 0.87, "Vzz_axis": "towards a neighbouring Hf", "isotope": "75As", "quadrupole_coupling_size_MHz": 109, "highest_NQR_line_MHz": 61.3}, "As2": {"Vzz_1e21_V_per_m2": 3.38, "asymmetry": 0.13, "Vzz_axis": "at 49° to its shortest bond (to Pd)", "isotope": "75As", "quadrupole_coupling_size_MHz": 25.5, "highest_NQR_line_MHz": 12.8}, "As3": {"Vzz_1e21_V_per_m2": 5.98, "asymmetry": 0.26, "Vzz_axis": "towards a neighbouring Pd", "isotope": "75As", "quadrupole_coupling_size_MHz": 45.0, "highest_NQR_line_MHz": 22.7}, "As4": {"Vzz_1e21_V_per_m2": 12.7, "asymmetry": 0.13, "Vzz_axis": "towards a neighbouring Pd", "isotope": "75As", "quadrupole_coupling_size_MHz": 95.5, "highest_NQR_line_MHz": 47.9}}}, "structure": {"cell": {"a": 6.609, "b": 3.902, "c": 7.694, "beta": 90.54}, "sites": [["Hf", "1a", 0, 0, 0], ["Hf", "1b", 0.424, 0.5, 0.4897], ["Zr", "1a", 0.5046, 0, 0.8686], ["Pd", "1a", 0.1085, 0, 0.6179], ["Pd", "1a", 0.5915, 0, 0.2443], ["Pd", "1b", 0.3224, 0.5, 0.1219], ["Pd", "1b", 0.8154, 0.5, 0.7407], ["As", "1a", 0.1838, 0, 0.3047], ["As", "1a", 0.7062, 0, 0.5543], ["As", "1b", 0.215, 0.5, 0.8065], ["As", "1b", 0.7301, 0.5, 0.0639]], "relaxed_in": "r²SCAN", "starting_structure": "a calculated one from the Open Quantum Materials Database"}, "ground_state": {"method": "r²SCAN", "program": "dft", "energy_above_hull_meV_per_atom": 0, "magnetic_order": "none"}, "notes_on_the_results": {"notes": ["In 10²¹ V/m², Vzz comes out as −3.46 (asymmetry 0.19) at Pd1, −4.08 (asymmetry 0.07) at Pd2, +3.98 (asymmetry 0.23) at Pd3 and +1.73 (asymmetry 0.37) at Pd4. That isn't given as a value, since it's what is left of large parts that cancel, on which our codes have disagreed.", "By Löwdin's projections, As1's p orbital along the axis of Vzz holds 1.34 electrons, and the two across it 1.20 each on average; As3's p orbital along the axis of Vzz holds 1.26 electrons, and the two across it 1.30 each on average; As4's p orbital along the axis of Vzz holds 1.19 electrons, and the two across it 1.31 each on average. These counts move charge from anions to cations, so they compare only between sites with like neighbours, and to about 0.03 electron. In our tests an imbalance of under 0.2 electron followed the gradient poorly.", "At Hf1, Hf2 and Zr, a coarser mesh of k-points may change the gradient by up to a quarter, or by 0.04 × 10²¹ V/m² where it is small.", "Where the asymmetry is near 1, Vzz's sign and axis say little."]}, "run_times": {"this_property": ["r²SCAN single point with electric field gradients, 2 runs (11 atoms): 32 s (450 k-points) and 56 s (924 k-points) on 16 vCPUs (AMD EPYC).", "r²SCAN single point (11 atoms, 450 k-points): 45 s on 16 vCPUs (AMD EPYC).", "Together these used 35 vCPU-minutes."]}}